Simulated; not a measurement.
{"material": "amorphous Ge₀.₈Al₀.₂O₁.₉ on 4H-SiC", "family": "amorphous insulators on GaN and silicon carbide", "design": {"channel": "4H-SiC", "host": "Ge", "guest": "Al", "share": 0.2, "nitrogen": 0}, "what": "one cell of amorphous Ge₀.₈Al₀.₂O₁.₉", "formula": "Al8Ge32O76", "method": "Quenched from the melt with the learned potential PET-MAD, which also gave the vibrations, and relaxed with its cell in r²SCAN (our DFT code). The gap with vibrations is from one snapshot, so its difference from the gap at rest is noisy. A gap is at Γ. It passes over one filled level for every 20 anions, and up to as many empty ones that are spread over fewer than ten atoms. The optical permittivity is from r²SCAN in VASP.", "check_against_measurements": {"summary": "Barriers for holes were compared with 18 photoemission values from three groups, mostly of simple oxides on GaN. A change of insulator within one group's values was 0.63 eV off, against 1.03 eV for predicting no change, but among the metal oxides alone it was hardly better than predicting no change. Barriers for electrons failed the same check (1.6 eV off, no better than no change), and oxynitrides, the interface's own dipole and the other properties are unchecked.", "properties": {"barrier for holes": {"bar": "missed, with an error in a change of 0.63 eV, where 0.5 was allowed and predicting no change gives 1.03", "least_change_taken_as_resolved": "0.65 eV"}}, "failed": {"barrier for electrons": "an error in a change of 1.63 eV, against a bar of 0.50 and 1.60 for predicting no change"}}, "known_limit": "Against 12 measured cases on GaN and SiC, ten of this method's conduction edges were within about 0.8 eV, as often high as low. MgO's was about 3 eV too low, and that of an oxide of Al and Ti 1.5 eV too high. So a change in the barrier for electrons between insulators was no better than predicting none.", "caveats": ["By our own rule, a cell is partly crystallised if its cations' strongest Bragg peak is over half a perfect crystal's. Glassy ones have 0.15 to 0.4 of it, and some lie between.", "The hybrid's gaps of these glasses can miss those of real films by about 2 eV either way. Silica's is 9.9 eV against a measured 8.9 (Afanas'ev and Stesmans, 2000), and MgO's barriers on GaN are 2.3 eV for holes and 0.1 for electrons, against a measured 1.2 and 2.8 (Supardan and colleagues, 2019)."], "quench_ps": 14.7, "partly_crystallised": false, "density_g_cm3": 3.548, "optical_permittivity_zz": 2.601, "gap_ev": {"r2scan": 3.481, "hse06": 4.674, "dielectric_dependent_pbe0": 6.853, "dielectric_dependent_pbe0_with_vibrations": 6.412}, "cations": {"Al": {"anions_around": 4.0, "median_bond_angstrom": 1.764}, "Ge": {"anions_around": 4.0, "median_bond_angstrom": 1.745}}, "largest_force_left_ev_angstrom": 0.021, "structure_from_learned_potential": {"lattice_angstrom": [[12.057, 0.0, 0.0], [0.0, 12.057, 0.0], [0.0, 0.0, 12.057]], "sites_fractional": [["O", 0.9257, 0.9207, 0.4941], ["O", 0.806, 0.1508, 0.9684], ["O", 0.053, 0.2975, 0.5153], ["O", 0.8032, 0.8471, 0.1053], ["Ge", 0.2882, 0.9769, 0.9099], ["Ge", 0.8437, 0.8056, 0.4983], ["Al", 0.8286, 0.1653, 0.2619], ["Ge", 0.4898, 0.9729, 0.5783], ["O", 0.2861, 0.8924, 0.3959], ["O", 0.2231, 0.8676, 0.9812], ["O", 0.351, 0.3122, 0.3086], ["Ge", 0.8972, 0.828, 0.0026], ["O", 0.4882, 0.7941, 0.3583], ["O", 0.1102, 0.9388, 0.1785], ["Al", 0.1104, 0.1867, 0.9377], ["Ge", 0.2141, 0.8492, 0.1243], ["Al", 0.6179, 0.2141, 0.2159], ["O", 0.8134, 0.6132, 0.0313], ["O", 0.1312, 0.6392, 0.4843], ["Ge", 0.4032, 0.1464, 0.0528], ["O", 0.7409, 0.3986, 0.4553], ["Ge", 0.8033, 0.2846, 0.0226], ["O", 0.6542, 0.6489, 0.8563], ["Ge", 0.8781, 0.4695, 0.703], ["O", 0.9084, 0.0559, 0.2202], ["O", 0.7293, 0.8209, 0.4105], ["Ge", 0.4512, 0.3973, 0.256], ["O", 0.3968, 0.2477, 0.9464], ["O", 0.3478, 0.8719, 0.1736], ["O", 0.2234, 0.1187, 0.3681], ["O", 0.1512, 0.9927, 0.5546], ["O", 0.2351, 0.479, 0.8153], ["O", 0.9019, 0.6827, 0.4415], ["Ge", 0.013, 0.032, 0.1264], ["O", 0.5441, 0.0488, 0.6953], ["O", 0.9016, 0.3853, 0.0514], ["O", 0.0184, 0.7666, 0.0378], ["O", 0.4634, 0.0274, 0.3156], ["O", 0.6913, 0.1271, 0.3114], ["Ge", 0.2458, 0.2192, 0.2679], ["Ge", 0.0174, 0.2444, 0.6439], ["Ge", 0.7154, 0.322, 0.7826], ["O", 0.6331, 0.9244, 0.2276], ["Ge", 0.0776, 0.6454, 0.0909], ["O", 0.6072, 0.6242, 0.4406], ["O", 0.3746, 0.0534, 0.5446], ["O", 0.8537, 0.7734, 0.8711], ["O", 0.8097, 0.9813, 0.8088], ["Ge", 0.246, 0.6139, 0.5723], ["O", 0.9901, 0.5705, 0.1776], ["Ge", 0.4372, 0.4901, 0.0173], ["Ge", 0.663, 0.8217, 0.1346], ["Ge", 0.8677, 0.5141, 0.1198], ["O", 0.7446, 0.1934, 0.7167], ["O", 0.296, 0.4804, 0.045], ["O", 0.2604, 0.7092, 0.6816], ["O", 0.9484, 0.9694, 0.9913], ["O", 0.2297, 0.47, 0.5916], ["Ge", 0.257, 0.017, 0.4663], ["Al", 0.6063, 0.0067, 0.3447], ["O", 0.4346, 0.7329, 0.84], ["Ge", 0.4415, 0.3192, 0.8324], ["O", 0.601, 0.9828, 0.4884], ["Ge", 0.2332, 0.3829, 0.7068], ["O", 0.9214, 0.3318, 0.7187], ["O", 0.3719, 0.6344, 0.504], ["O", 0.3625, 0.3151, 0.7136], ["O", 0.5032, 0.4315, 0.5067], ["Ge", 0.1872, 0.4548, 0.9503], ["O", 0.4406, 0.531, 0.3049], ["O", 0.2136, 0.0961, 0.9001], ["O", 0.9705, 0.4657, 0.3908], ["Ge", 0.9978, 0.5824, 0.4797], ["Ge", 0.3995, 0.8986, 0.3058], ["O", 0.8821, 0.5467, 0.821], ["O", 0.1255, 0.2969, 0.2741], ["Al", 0.8346, 0.415, 0.3486], ["O", 0.1415, 0.273, 0.7182], ["O", 0.895, 0.2781, 0.3283], ["O", 0.9639, 0.1151, 0.6247], ["O", 0.5681, 0.2767, 0.7649], ["Ge", 0.6099, 0.3465, 0.4603], ["Al", 0.0152, 0.9835, 0.5919], ["Ge", 0.4772, 0.5612, 0.4435], ["Al", 0.7912, 0.6301, 0.8899], ["Ge", 0.3676, 0.798, 0.7295], ["Ge", 0.6113, 0.168, 0.6617], ["O", 0.7857, 0.4786, 0.2313], ["O", 0.2851, 0.1657, 0.1373], ["O", 0.5731, 0.3227, 0.3119], ["O", 0.7317, 0.4358, 0.6956], ["Ge", 0.6233, 0.7397, 0.3534], ["O", 0.461, 0.8378, 0.6241], ["O", 0.4899, 0.6216, 0.0339], ["Ge", 0.8687, 0.8612, 0.7455], ["O", 0.4947, 0.401, 0.1189], ["O", 0.5245, 0.168, 0.1241], ["O", 0.799, 0.7884, 0.6414], ["O", 0.1888, 0.7085, 0.1579], ["O", 0.138, 0.3246, 0.9579], ["Al", 0.0316, 0.3206, 0.3786], ["O", 0.0513, 0.1532, 0.0676], ["O", 0.9636, 0.5389, 0.6125], ["O", 0.5936, 0.2203, 0.5286], ["O", 0.9998, 0.1541, 0.8447], ["Ge", 0.5454, 0.7064, 0.9288], ["O", 0.3142, 0.9236, 0.7778], ["O", 0.4075, 0.0185, 0.9858], ["Ge", 0.8943, 0.071, 0.885], ["O", 0.0955, 0.5632, 0.9745], ["O", 0.0013, 0.8971, 0.7128], ["O", 0.6541, 0.7007, 0.2164], ["O", 0.5925, 0.8205, 0.008], ["O", 0.7172, 0.3513, 0.9237], ["O", 0.7492, 0.247, 0.1549], ["O", 0.4782, 0.4492, 0.8835]]}, "structure_after_r2scan": {"lattice_angstrom": [[12.244, -0.111, -0.015], [-0.111, 12.063, -0.111], [-0.015, -0.111, 11.904]], "sites_fractional": [["O", 0.9277, 0.9141, 0.4941], ["O", 0.8133, 0.1516, 0.9716], ["O", 0.0472, 0.2957, 0.5149], ["O", 0.8128, 0.8374, 0.1179], ["Ge", 0.2866, 0.9796, 0.9082], ["Ge", 0.8429, 0.8007, 0.4987], ["Al", 0.8248, 0.1666, 0.261], ["Ge", 0.4846, 0.9732, 0.5753], ["O", 0.286, 0.8938, 0.3919], ["O", 0.2144, 0.8756, 0.98], ["O", 0.3501, 0.317, 0.3093], ["Ge", 0.8978, 0.8228, 0.0063], ["O", 0.4855, 0.797, 0.354], ["O", 0.1024, 0.9338, 0.1833], ["Al", 0.1146, 0.1829, 0.9415], ["Ge", 0.2091, 0.8529, 0.1239], ["Al", 0.618, 0.2179, 0.215], ["O", 0.8097, 0.6152, 0.0322], ["O", 0.1302, 0.6382, 0.4895], ["Ge", 0.4034, 0.1513, 0.0504], ["O", 0.7402, 0.4002, 0.4541], ["Ge", 0.804, 0.2866, 0.0223], ["O", 0.6534, 0.6415, 0.8535], ["Ge", 0.8821, 0.4647, 0.7066], ["O", 0.9066, 0.0596, 0.2217], ["O", 0.7292, 0.8186, 0.4135], ["Ge", 0.4517, 0.3981, 0.254], ["O", 0.3976, 0.2513, 0.9433], ["O", 0.3431, 0.8758, 0.1685], ["O", 0.2257, 0.1191, 0.3653], ["O", 0.1487, 0.9946, 0.551], ["O", 0.2419, 0.4714, 0.8186], ["O", 0.9001, 0.6764, 0.4455], ["Ge", 0.0114, 0.0299, 0.1308], ["O", 0.5376, 0.0512, 0.6945], ["O", 0.9007, 0.3896, 0.0509], ["O", 0.0197, 0.7611, 0.0241], ["O", 0.4652, 0.0281, 0.3085], ["O", 0.6888, 0.1314, 0.3106], ["Ge", 0.2456, 0.2223, 0.2676], ["Ge", 0.0168, 0.2417, 0.6447], ["Ge", 0.7128, 0.3206, 0.7811], ["O", 0.6405, 0.9249, 0.229], ["Ge", 0.0769, 0.6456, 0.0868], ["O", 0.6, 0.6325, 0.4483], ["O", 0.3727, 0.054, 0.5424], ["O", 0.8488, 0.7732, 0.8721], ["O", 0.8115, 0.9812, 0.8091], ["Ge", 0.2443, 0.61, 0.5753], ["O", 0.9876, 0.5771, 0.1764], ["Ge", 0.4387, 0.4937, 0.0165], ["Ge", 0.6712, 0.8187, 0.1381], ["Ge", 0.8658, 0.5185, 0.1201], ["O", 0.7396, 0.1913, 0.7144], ["O", 0.3005, 0.4806, 0.0484], ["O", 0.2629, 0.7042, 0.688], ["O", 0.9453, 0.9665, 0.9957], ["O", 0.2268, 0.4663, 0.5912], ["Ge", 0.2549, 0.0177, 0.4639], ["Al", 0.6043, 0.0105, 0.3421], ["O", 0.4437, 0.7399, 0.8378], ["Ge", 0.4417, 0.3216, 0.8277], ["O", 0.5963, 0.9842, 0.4866], ["Ge", 0.2347, 0.3778, 0.705], ["O", 0.9246, 0.3285, 0.7233], ["O", 0.3674, 0.6309, 0.5052], ["O", 0.3623, 0.3124, 0.7079], ["O", 0.5058, 0.4349, 0.5107], ["Ge", 0.1919, 0.4505, 0.9543], ["O", 0.4429, 0.5317, 0.3061], ["O", 0.2176, 0.0995, 0.8943], ["O", 0.9714, 0.4654, 0.3908], ["Ge", 0.9978, 0.5816, 0.4834], ["Ge", 0.3986, 0.8999, 0.3016], ["O", 0.8816, 0.5453, 0.8252], ["O", 0.1269, 0.2973, 0.2767], ["Al", 0.8354, 0.4161, 0.3487], ["O", 0.1419, 0.2692, 0.7167], ["O", 0.8938, 0.2803, 0.3265], ["O", 0.9632, 0.1114, 0.6252], ["O", 0.5668, 0.2802, 0.7598], ["Ge", 0.6095, 0.3508, 0.4611], ["Al", 0.0157, 0.9809, 0.5928], ["Ge", 0.475, 0.5622, 0.4474], ["Al", 0.7886, 0.6288, 0.8885], ["Ge", 0.3697, 0.7977, 0.7292], ["Ge", 0.6079, 0.1675, 0.6575], ["O", 0.7867, 0.4817, 0.2331], ["O", 0.2872, 0.1703, 0.1352], ["O", 0.5709, 0.3255, 0.3113], ["O", 0.7372, 0.4319, 0.6939], ["Ge", 0.6182, 0.7432, 0.3565], ["O", 0.4561, 0.8378, 0.6185], ["O", 0.4891, 0.6274, 0.0323], ["Ge", 0.8688, 0.8604, 0.7469], ["O", 0.4974, 0.4059, 0.1167], ["O", 0.5242, 0.1746, 0.121], ["O", 0.7984, 0.7853, 0.6426], ["O", 0.1855, 0.7121, 0.1555], ["O", 0.1393, 0.3216, 0.9648], ["Al", 0.0293, 0.3215, 0.3773], ["O", 0.0608, 0.147, 0.0734], ["O", 0.9671, 0.535, 0.6166], ["O", 0.5916, 0.2228, 0.5249], ["O", 0.0045, 0.149, 0.8482], ["Ge", 0.5508, 0.7066, 0.9264], ["O", 0.3152, 0.922, 0.7765], ["O", 0.4055, 0.0213, 0.9845], ["Ge", 0.8976, 0.0691, 0.8882], ["O", 0.1005, 0.5572, 0.9744], ["O", 0.0004, 0.8958, 0.715], ["O", 0.6509, 0.6997, 0.2192], ["O", 0.6088, 0.8185, 0.0058], ["O", 0.7152, 0.3472, 0.9247], ["O", 0.7482, 0.249, 0.1547], ["O", 0.479, 0.4522, 0.8807]]}, "run_times": ["r²SCAN and HSE06 on the channel's crystal in our DFT code (8 atoms): 8 s on 16 vCPUs (Intel Xeon).", "melt, quench and vibrations of the glass with PET-MAD, 6 runs (116 atoms): 2,200 to 2,791 s each on 4 vCPUs (AMD EPYC).", "r²SCAN relaxation of the glass in our DFT code, 6 runs (116 atoms): 243 to 450 s each on 16 vCPUs (Intel Xeon).", "levels of the glass in our DFT code, once with HSE06 and twice with dielectric-dependent PBE0, 6 runs (116 atoms): 543 to 1,738 s each on 16 vCPUs (Intel Xeon).", "melt and quench of the insulator on the channel with PET-MAD, 10 runs (296 atoms): 843 to 3,537 s each on 16 vCPUs (AMD EPYC, Intel Xeon).", "r²SCAN relaxation of the stack in our DFT code, 10 runs (392 atoms): 202 to 500 s each on 16 vCPUs (Intel Xeon)."]}